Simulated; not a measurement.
{"material": "amorphous SiO₂/largely crystalline HfO₂ with an oxide layer of 75% Mg and 25% Li", "family": "dipole layers between amorphous silica and largely crystalline hafnia", "design": {"dopant": "Mg", "codopant": "Li", "share": 25}, "added_cations_1e14_per_cm2": {"Li": 1.81, "Mg": 5.44}, "method": "Learned potentials made this structure. NEP89 quenched the two films, and PET-MAD relaxed them, and then, with every mass set to 25 u, melted the middle of the stack at 5000 K, held it at 3200 K for 4.5 ps, cooled it to 1400 K in 9 ps and then to 100 K, and relaxed it. r²SCAN at 500 eV (PAW, Γ point, dipole correction) then relaxed it for up to 12 steps, towards 0.12 eV/Å. Atoms tagged 0 stayed where the potentials put them, and those tagged 2 moved as one body. The undoped stacks' and crystalline oxides' values were calculated beforehand in the DFT code, with the same PAW files. A threshold shift is the vacuum step of a blank, which is the same stack with a layer of HfO₂, less this stack's.", "check_against_measurements": "This method missed its check: for six elements, differences between mean shifts were 0.32 V off, where 0.25 was allowed and predicting no change gives 0.44. That supports a large change's direction, and not its size. The other quantities are unchecked. No measured shift was compared for Li.", "limits": "There is no silicon channel, gate metal or fixed charge, and the layer was put at the interface by hand. The potentials have no explicit long-range electrostatics. PET-MAD's energies favour large dipoles more than r²SCAN's do, so it probably exaggerates differences between layers. The slab's free faces can set its gap. The melt's height is fixed by an assumed volume for each oxide, which the added thickness mostly repeats.", "note": "This is one small glass. Its step scatters from glass to glass by 0.6 to 1.2 V, depending on the layer, so only the mean of many is a prediction. A state's shares are as the DFT code divides it among the atoms, and another division would give other shares.", "zero_of_the_shifts": "The blank only adds HfO₂ to HfO₂, which should shift nothing, yet its vacuum step lies 0.26 ± 0.05 V from that of the stack with no layer, for an unknown cause. So the zero of these shifts is unsure by about that much, and those from the blank were mostly more negative than the measured ones.", "threshold_shift_of_all_cells_V": {"mean": -0.521, "standard_error": 0.086, "cells": 126, "mean_from_the_stack_with_no_layer": -0.262}, "r2SCAN": {"vacuum_step_hafnia_less_silica_eV": -1.761, "slab_gap_eV": 3.712, "highest_filled_state_shares": {"O": 0.94, "Si": 0.04, "Hf": 0.0, "Mg": 0.01, "Li": 0.01}, "lowest_empty_state_shares": {"O": 0.39, "Si": 0.0, "Hf": 0.61, "Mg": 0.0, "Li": 0.0}, "threshold_shift_V": 0.121, "largest_force_left_eV_per_angstrom": 0.275, "dopants": {"Li": {"effective_coordination_number": 2.99, "oxygen_bond_angstrom": 1.922, "share_of_its_oxygens_on_Si": 0.83, "share_of_its_oxygens_on_Hf": 0.17}, "Mg": {"effective_coordination_number": 3.45, "oxygen_bond_angstrom": 1.984, "share_of_its_oxygens_on_Si": 0.67, "share_of_its_oxygens_on_Hf": 0.39}}, "Si_O_Si_bridges": 41, "oxygens_on_one_Si": 14, "O_O_bonds": 0}, "HSE06_on_that_structure": {"vacuum_step_hafnia_less_silica_eV": -1.939, "slab_gap_eV": 4.771}, "structure_from_the_learned_potentials": {"cell_angstrom": [10.5, 10.5, 28.0], "elements": "O O Si O Si O Si O O O O Si O Si O O Si O O O O O O Si O O O O Si O O O Si Si Si O O Si O O Si O Si O O Si Si O O Si O Si Si O Si Si O O O O O O O O O O O Si O O Si Si O O Hf Hf O O O Hf Hf O O O O Hf Hf O Hf O Hf Hf O O O O O O O Hf Hf O O O O O O O O O Hf Hf O O O Hf Hf O O Hf O Hf O O O O Hf O Hf Hf O Hf Hf O O O O O Hf O Hf O O O O Mg Li O Li O O O Mg O Mg Mg O Mg Mg", "tags": "000011001110110101010000001100001000010110110011101011110100011001001010111221221112122122212111212211112111122112121222212221112221122212121221111111111111111", "positions_angstrom": [[2.664, 7.051, 7.495], [5.564, 3.476, 7.967], [6.219, 0.589, 6.996], [2.446, 10.055, 8.906], [5.553, 4.59, 11.224], [7.13, 9.907, 10.151], [6.163, 3.412, 6.466], [1.375, 8.033, 5.462], [7.652, 8.909, 12.56], [7.222, 7.324, 10.404], [2.895, 7.63, 12.198], [8.824, 4.387, 7.284], [4.784, 5.839, 11.906], [8.252, 5.436, 15.424], [7.292, 1.156, 8.109], [1.477, 7.523, 9.692], [5.41, 6.345, 5.973], [4.066, 7.146, 9.789], [6.736, 7.254, 5.663], [8.95, 1.427, 10.353], [0.376, 8.959, 7.714], [8.032, 5.595, 7.964], [9.531, 3.603, 8.524], [0.558, 3.048, 8.546], [3.46, 4.846, 8.545], [6.916, 9.828, 6.262], [6.015, 3.614, 12.447], [6.443, 1.882, 10.525], [0.179, 8.973, 6.115], [4.008, 6.889, 5.278], [3.392, 2.081, 8.567], [5.607, 4.732, 5.649], [1.178, 2.148, 13.842], [7.649, 8.38, 6.454], [3.836, 6.4, 8.422], [9.908, 4.815, 6.144], [5.872, 1.86, 6.0], [9.217, 2.216, 11.806], [5.21, 6.528, 7.571], [0.024, 9.238, 10.288], [6.352, 2.056, 12.162], [7.77, 8.082, 8.064], [4.201, 7.318, 11.405], [9.507, 6.661, 9.797], [9.162, 8.438, 5.816], [3.307, 0.58, 7.944], [8.028, 6.838, 9.077], [9.09, 3.778, 11.545], [9.183, 9.875, 14.604], [0.934, 4.253, 6.038], [0.025, 1.878, 12.704], [4.21, 3.451, 8.83], [7.5, 0.907, 9.739], [4.557, 3.376, 15.226], [1.19, 9.038, 9.095], [6.834, 8.693, 11.211], [0.987, 2.714, 5.416], [4.324, 3.573, 10.488], [1.383, 4.032, 7.567], [1.86, 5.415, 5.405], [4.829, 0.07, 7.692], [1.128, 3.015, 10.015], [8.933, 5.848, 14.048], [2.594, 0.757, 6.489], [7.766, 3.491, 6.484], [7.902, 1.677, 12.708], [0.278, 0.039, 5.609], [2.464, 6.873, 5.875], [5.267, 8.532, 11.57], [0.528, 1.597, 7.798], [0.109, 7.595, 10.602], [1.073, 1.298, 6.268], [4.736, 6.87, 19.114], [2.444, 2.889, 13.107], [8.753, 5.394, 18.611], [2.402, 8.684, 22.301], [0.931, 8.687, 20.907], [4.604, 1.553, 16.943], [8.902, 8.695, 20.7], [2.404, 1.682, 22.3], [9.206, 8.667, 18.609], [7.908, 10.099, 17.956], [7.332, 6.717, 15.868], [1.256, 10.436, 22.721], [10.34, 8.5, 17.018], [2.403, 5.18, 22.298], [10.319, 3.434, 21.185], [1.654, 5.014, 17.501], [7.656, 5.186, 22.285], [3.701, 6.933, 22.671], [5.066, 6.935, 21.195], [3.422, 1.527, 18.559], [3.699, 10.434, 22.676], [9.683, 3.466, 18.766], [0.909, 3.253, 15.04], [2.511, 10.274, 18.124], [8.902, 1.685, 20.703], [1.924, 5.914, 14.875], [0.934, 5.183, 20.902], [5.063, 10.434, 21.198], [3.425, 5.298, 18.495], [5.235, 8.697, 17.215], [4.937, 10.483, 19.105], [10.107, 10.442, 19.156], [3.648, 8.688, 20.715], [7.7, 7.265, 18.586], [10.178, 6.845, 19.094], [4.47, 3.51, 18.844], [6.28, 0.292, 15.314], [6.178, 8.686, 20.902], [5.067, 3.434, 21.194], [0.475, 3.366, 16.998], [10.02, 1.489, 16.838], [6.18, 1.683, 20.908], [0.031, 7.066, 12.119], [10.321, 6.935, 21.184], [3.678, 8.783, 18.57], [8.953, 6.938, 22.653], [6.51, 10.433, 22.72], [7.655, 8.686, 22.286], [8.906, 5.187, 20.7], [6.117, 6.827, 17.413], [1.256, 3.435, 22.722], [8.951, 10.438, 22.663], [3.652, 1.682, 20.714], [1.852, 2.531, 18.051], [0.239, 10.033, 15.609], [6.923, 4.916, 18.075], [7.657, 1.684, 22.291], [10.318, 10.438, 21.188], [3.7, 3.43, 22.67], [6.116, 0.148, 17.218], [8.866, 1.444, 18.451], [6.18, 5.186, 20.9], [6.511, 3.438, 22.716], [1.258, 6.932, 22.716], [2.557, 7.314, 17.755], [8.95, 3.436, 22.656], [1.1, 6.836, 16.438], [3.652, 5.181, 20.714], [5.795, 3.541, 16.816], [0.934, 1.686, 20.906], [6.512, 6.937, 22.714], [9.57, 5.344, 16.617], [1.514, 0.763, 14.586], [1.6, 7.266, 13.447], [8.863, 8.073, 13.727], [5.407, 1.064, 12.93], [8.14, 3.849, 9.931], [7.378, 4.084, 15.606], [4.67, 5.399, 16.944], [7.049, 2.024, 17.74], [4.765, 1.485, 14.703], [6.668, 4.864, 10.169], [2.539, 2.974, 11.211], [7.469, 10.433, 13.801], [1.191, 8.367, 14.997], [9.23, 5.537, 12.213], [2.925, 4.254, 14.609]]}, "structure_after_r2SCAN": {"cell_angstrom": [10.5, 10.5, 28.0], "elements": "O O Si O Si O Si O O O O Si O Si O O Si O O O O O O Si O O O O Si O O O Si Si Si O O Si O O Si O Si O O Si Si O O Si O Si Si O Si Si O O O O O O O O O O O Si O O Si Si O O Hf Hf O O O Hf Hf O O O O Hf Hf O Hf O Hf Hf O O O O O O O Hf Hf O O O O O O O O O Hf Hf O O O Hf Hf O O Hf O Hf O O O O Hf O Hf Hf O Hf Hf O O O O O Hf O Hf O O O O Mg Li O Li O O O Mg O Mg Mg O Mg Mg", "tags": "000011001110110101010000001100001000010110110011101011110100011001001010111221221112122122212111212211112111122112121222212221112221122212121221111111111111111", "positions_angstrom": [[2.664, 7.051, 7.495], [5.564, 3.476, 7.967], [6.219, 0.589, 6.996], [2.446, 10.055, 8.906], [5.64, 4.514, 11.302], [6.796, 9.831, 10.039], [6.163, 3.412, 6.466], [1.375, 8.033, 5.462], [7.629, 8.796, 12.341], [6.939, 7.253, 10.235], [2.819, 7.374, 12.242], [8.824, 4.387, 7.284], [4.872, 5.79, 11.892], [7.69, 5.011, 15.017], [7.292, 1.156, 8.109], [1.386, 7.485, 9.701], [5.41, 6.345, 5.973], [4.014, 7.117, 9.812], [6.736, 7.254, 5.663], [8.794, 1.147, 10.35], [0.376, 8.959, 7.714], [8.032, 5.595, 7.964], [9.531, 3.603, 8.524], [0.558, 3.048, 8.546], [3.46, 4.846, 8.545], [6.916, 9.828, 6.262], [5.949, 3.468, 12.494], [6.352, 1.865, 10.424], [0.179, 8.973, 6.115], [4.008, 6.889, 5.278], [3.392, 2.081, 8.567], [5.607, 4.732, 5.649], [0.894, 1.647, 13.698], [7.649, 8.38, 6.454], [3.836, 6.4, 8.422], [9.908, 4.815, 6.144], [5.872, 1.86, 6.0], [8.961, 1.86, 11.839], [5.21, 6.528, 7.571], [0.006, 9.249, 10.297], [6.047, 1.91, 12.052], [7.77, 8.082, 8.064], [4.143, 7.199, 11.439], [9.365, 6.681, 9.873], [9.162, 8.438, 5.816], [3.307, 0.58, 7.944], [7.954, 6.827, 9.047], [9.035, 3.41, 11.598], [9.119, 9.586, 14.496], [0.934, 4.253, 6.038], [-0.321, 1.261, 12.702], [4.21, 3.451, 8.83], [7.343, 0.786, 9.702], [4.052, 2.979, 14.85], [1.17, 9.025, 9.107], [6.653, 8.601, 11.105], [0.987, 2.714, 5.416], [4.409, 3.585, 10.465], [1.383, 4.032, 7.567], [1.86, 5.415, 5.405], [4.829, 0.07, 7.692], [1.203, 2.967, 9.987], [8.436, 5.481, 13.707], [2.594, 0.757, 6.489], [7.766, 3.491, 6.484], [7.531, 1.355, 12.649], [0.278, 0.039, 5.609], [2.464, 6.873, 5.875], [5.141, 8.463, 11.656], [0.528, 1.597, 7.798], [0.02, 7.604, 10.627], [1.073, 1.298, 6.268], [4.08, 6.441, 18.702], [2.132, 2.389, 12.949], [8.036, 4.944, 18.212], [1.652, 8.221, 21.888], [0.182, 8.224, 20.495], [3.914, 1.053, 16.465], [8.152, 8.232, 20.287], [1.654, 1.219, 21.888], [8.475, 8.204, 18.179], [7.201, 9.642, 17.491], [6.665, 6.205, 15.472], [0.506, 9.972, 22.309], [9.686, 7.989, 16.656], [1.653, 4.717, 21.886], [9.57, 2.97, 20.772], [1.019, 4.534, 17.177], [6.907, 4.722, 21.872], [2.951, 6.469, 22.258], [4.316, 6.471, 20.782], [2.778, 1.086, 18.112], [2.95, 9.97, 22.263], [8.968, 3.016, 18.414], [0.523, 2.785, 14.829], [1.792, 9.797, 17.511], [8.153, 1.221, 20.29], [1.333, 5.5, 14.616], [0.185, 4.719, 20.489], [4.314, 9.971, 20.785], [2.783, 4.842, 18.12], [4.523, 8.249, 16.756], [4.186, 10.021, 18.684], [9.388, 9.965, 18.737], [2.899, 8.225, 20.302], [6.982, 6.809, 18.159], [9.444, 6.381, 18.7], [3.802, 3.007, 18.46], [5.754, -0.078, 14.822], [5.428, 8.222, 20.489], [4.317, 2.97, 20.782], [-0.184, 2.93, 16.7], [9.408, 1.082, 16.529], [5.43, 1.219, 20.496], [-0.156, 7.061, 12.128], [9.572, 6.471, 20.771], [2.982, 8.336, 18.134], [8.203, 6.474, 22.24], [5.76, 9.969, 22.307], [6.905, 8.222, 21.874], [8.156, 4.723, 20.287], [5.417, 6.378, 16.963], [0.506, 2.971, 22.309], [8.202, 9.974, 22.25], [2.902, 1.218, 20.302], [1.154, 2.06, 17.785], [0.11, 9.65, 15.643], [6.198, 4.478, 17.694], [6.908, 1.22, 21.878], [9.568, 9.974, 20.775], [2.95, 2.966, 22.258], [5.428, -0.315, 16.693], [8.162, 0.981, 18.052], [5.43, 4.722, 20.488], [5.761, 2.974, 22.303], [0.509, 6.468, 22.303], [1.835, 6.795, 17.568], [8.201, 2.973, 22.243], [0.442, 6.353, 16.17], [2.902, 4.717, 20.302], [5.252, 3.096, 16.389], [0.184, 1.222, 20.493], [5.762, 6.473, 22.302], [8.961, 4.925, 16.273], [1.398, 0.349, 14.515], [1.422, 7.018, 13.379], [9.01, 8.025, 13.291], [4.722, 1.131, 12.407], [8.128, 3.456, 9.93], [6.894, 3.609, 15.264], [3.974, 4.95, 16.534], [6.356, 1.538, 17.317], [4.008, 1.093, 14.218], [6.988, 4.789, 10.508], [2.675, 2.52, 11.124], [7.409, 10.131, 13.762], [1.034, 8.007, 15.019], [8.773, 5.303, 11.841], [2.366, 3.87, 14.442]]}, "run_times": ["melt and quench of 2 cells with the learned potential PET-MAD, 64 runs (159 atoms): 2,486 to 4,878 s each on 4 vCPUs (AMD EPYC, Intel Xeon).", "r²SCAN relaxation, 127 runs (159 atoms): 87 to 1,360 s each on 16 vCPUs (AMD EPYC, Intel Xeon).", "HSE06 single point, 4 runs (159 atoms): 569 to 758 s each on 16 vCPUs (Intel Xeon)."]}